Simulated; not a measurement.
{"formula": "Fe3Ni12Rh", "space_group": "P4/mmm", "property": "orbital make-up of the electronic states", "method": {"name": "r²SCAN, with Löwdin's projections of the states", "program": "our DFT code", "known_error": "In our tests on 61 crystals, our DFT code and VASP agreed within 0.05 eV on a centre and 1 point on a share nine times in ten, but another choice of orbitals often changes a share by 10 to 60% of itself, and typically moves a centre by 0.1 eV, or by 0.3 for an early metal's d and 0.7 for a metal's p."}, "notes": ["Our DFT code projects the states on free atoms' orbitals, made orthogonal by Löwdin's method, and our own script averages over energy, so counts and shares are approximate.", "A shell's centre is the mean energy of the middle 80% of its filled states, over all its element's atoms, and its marks are the means around their 10% and 90% points. Its count includes its share of the bonds, so a formally empty shell has one too.", "Energies are from the Fermi level, and states are counted down to −12 eV. A shell may have gaps between its marks, so its centre is a mean and needn't be a level. Weight in a distant band can pull a mark far out, and the centre too.", "Densities of states are of both spins, and are converged to about 5%, except beside narrow peaks and in dips. Those at the Fermi level are averaged over about 0.1 eV, so beside a steep edge they take in its tail.", "The rest of the states lies in shells that aren't named, such as most elements' outer s, or in no orbital, as between the atoms. Most metals' empty p shells aren't projected on, so their neighbours' counts and shares take in part of that weight.", "The remaining notes are on the crystal's structure and ground state.", "r²SCAN puts the magnetic metals Cr, Fe and Co too low in energy beside many of their compounds, so one that has been made can seem unstable, most of all where that element is among its competing phases.", "r²SCAN can give a metal moments that are too large, or that the real one lacks, and can choose the wrong order."], "caution": "The crystal's structure or ground state is in some doubt; see the notes after the results.", "values": {"filled_shells": {"Fe 3d": {"electrons_per_atom": 6.6, "centre_eV": -3.78, "lower_mark_eV": -5.6, "upper_mark_eV": -1.5}, "Ni 3d": {"electrons_per_atom": 8.8, "centre_eV": -2.48, "lower_mark_eV": -4.5, "upper_mark_eV": -1.0}, "Rh 4d": {"electrons_per_atom": 8.4, "centre_eV": -3.2, "lower_mark_eV": -5.4, "upper_mark_eV": -0.7}}, "states_at_the_fermi_level_per_eV_per_atom": 0.81, "mean_states_per_eV_per_atom_in_ranges_from_the_fermi_level": {"−1.5 to 0 eV": 1.22, "−0.3 to 0 eV": 0.66, "0 to 0.3 eV": 0.95, "0 to 1.5 eV": 0.93}, "shares_at_the_fermi_level_percent": {"Ni 3d": 69, "Rh 4d": 11, "Fe 3d": 9, "the rest": 12}, "states_at_the_fermi_level_per_eV_per_atom_of_its_element": {"Fe 3d": 0.37, "Ni 3d": 0.75, "Rh 4d": 1.36}}, "structure": {"cell": {"a": 3.534, "c": 14.137}, "sites": [["Fe", "1a", 0, 0, 0], ["Fe", "2g", 0, 0, 0.2471], ["Ni", "1c", 0.5, 0.5, 0], ["Ni", "1d", 0.5, 0.5, 0.5], ["Ni", "2h", 0.5, 0.5, 0.2473], ["Ni", "4i", 0, 0.5, 0.1236], ["Ni", "4i", 0, 0.5, 0.3704], ["Rh", "1b", 0, 0, 0.5]], "relaxed_in": "r²SCAN", "starting_structure": "a calculated one from the Alexandria database"}, "ground_state": {"method": "r²SCAN", "program": "our DFT code", "energy_above_hull_meV_per_atom": 15, "magnetic_order": "ferromagnetic"}, "notes_on_the_results": {"notes": ["Within 1.5 eV of the Fermi level the density of states, per eV and atom and averaged over about 0.1 eV, is highest (3.15) at the lower end of that range. Within 1.5 eV of the Fermi level it is lowest (0.46) at −0.50 eV.", "The remaining notes are on the crystal's structure and ground state.", "The ground state leaves out spin–orbit coupling, which is strong on Rh, and can change or remove the moments, and with them the order and any gap."]}, "run_times": {"this_property": ["Our DFT code, r²SCAN single point with density of states (16 atoms, 300 k-points, 1,805-point k-mesh for the density of states, spin-polarised): 1.9 min on 16 vCPUs (AMD EPYC)."]}}